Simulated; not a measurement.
{"formula": "WS2", "space_group": "P-6m2", "property": "point defect", "of": {"defect": "O on S's site", "site": ["S", "2g", 0, 0, 0.4042]}, "method": {"name": "r²SCAN+rVV10 supercell at one k-point, searched from several starting structures in PBEsol, corrected for its size, and set against HSE06's band edges", "program": "VASP 6.6.1, with our DFT code for the band edges and the permittivity, and pydefect 0.10.1 for the correction"}, "notes": ["Charges from +2 to −2 were calculated, in a supercell of 81 atoms whose images lie 9.5 Å apart. There, at one mean-value k-point, away from Γ, VASP relaxed 15 defect structures with PBEsol, and then, with r²SCAN+rVV10, the best at each charge that the defect held. A relaxation stops, often at its first step in the second functional, once it is predicted to gain under 4 meV more in the first or 8 meV in the second, and that gain is counted. One that runs out of steps may have up to 50 meV left. The size correction (after Kumagai and Oba) uses a static permittivity of 4.8 to 12.9 by axis. Of three sites it is on the one that is lowest at a charge of 0, by 0.03 and 0.03 eV in PBEsol. Its other charges were started only there, and on another site its levels may differ.", "O₂ is taken as no richer than at 1000 K and 1 bar, and all else is at 0 K.", "An electron that might trap itself beside it wasn't sought. Only the nearest neighbours are listed, so longer bonds may be left out.", "The remaining notes are on the crystal's structure and ground state.", "The gap in r²SCAN+rVV10 is typically 20 to 30% too narrow, by our tests."], "structure": {"cell": {"a": 3.169, "c": 19.319}, "sites": [["W", "1a", 0, 0, 0], ["W", "2h", "1/3", "2/3", 0.3233], ["S", "2g", 0, 0, 0.2424], ["S", "2g", 0, 0, 0.4042], ["S", "2h", "1/3", "2/3", 0.0809]], "relaxed_in": "r²SCAN+rVV10", "starting_structure": "a calculated one from the Alexandria database"}, "values": {"host_band_gap_eV": 1.68, "stable_charges": [0], "transition_levels": [], "formation_energy_with_fermi_level_at_valence_band_top_eV": {"0": 0.45}, "formation_energy_with_fermi_level_in_mid_gap_eV": 0.45, "growth_for_these_energies": {"favours_the_defect": "most", "chemical_potentials_from_elements_at_0_K_eV": {"O": -3.22, "S": -1.36}, "in_equilibrium_with": ["solid WO₂ from the Materials Project"]}}, "ground_state": {"method": "r²SCAN+rVV10", "program": "our DFT code", "energy_above_hull_meV_per_atom": 8, "magnetic_order": "none"}, "notes_on_the_results": {"notes": ["Aligned by the mean electrostatic potential, HSE06's valence-band top lies 0.23 eV below r²SCAN+rVV10's, and its conduction-band bottom 0.21 eV above r²SCAN+rVV10's, whose gap is 1.24 eV with the supercell's settings. These values leave out spin–orbit coupling, which narrows the ground state's gap by 0.07 eV. Unless it is said below, a deep level stays put while those edges move, so its depth changes by that edge's shift.", "The defect is neutral at every Fermi level, with no level in the gap.", "At a charge of 0, it has 3 W at 2.08 Å, where S had 3 W at 2.41 Å, and lies 0.5 Å off the site.", "The remaining notes are on the crystal's structure and ground state.", "The crystal lies 8 meV per atom above another structure of this formula, a measured one (COD 9012191) in space group P6_3/mmc."], "on_the_method": {"known_error": "This sort of defect wasn't checked systematically, but donors' levels deeper than 0.1 eV were 0.4 eV from measured ones on average, and anion vacancies' 0.6 eV; formation energies were 0.5 eV off for Schottky and Frenkel pairs, nearly all in halides, and a like calculation of neutral oxygen vacancies was 0.8 eV off."}}, "run_times": {"this_property": ["Our DFT code, r²SCAN single point, 2 runs (9 atoms): 6 s (98 k-points) and 12 s (288 k-points) on 4 vCPUs (AMD EPYC).", "Our DFT code, r²SCAN single point with band energies, 3 runs (9 atoms, 98 k-points): from 6 s (bands at 8 k-points) to 14 s (bands at 67 k-points) on 4 vCPUs (AMD EPYC), summing to 29 s.", "Our DFT code, HSE06 single point with band energies (9 atoms, 162 k-points, bands at 2 k-points): 59 s on 16 vCPUs (Intel Xeon).", "Our DFT code, r²SCAN single point with band energies (9 atoms, 162 k-points, bands at 4 k-points): 9 s on 4 vCPUs (Intel Xeon).", "Our DFT code, r²SCAN DFPT Γ-point phonons, permittivity and Born charges with their ground state (9 atoms, 162 k-points, further k-points of its own for the field's response): 32 s on 16 vCPUs (Intel Xeon).", "pydefect, finite-size charge corrections, 11 runs: 2 to 3 s each on 4 vCPUs (Intel Xeon), summing to 30 s.", "Its runs, timed or not, include those on the perfect crystal, and any on an element, but not those behind its hull of competing phases."]}}